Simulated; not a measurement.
{"conductor": "Cu (fcc)", "boundary": "Σ5 (001) twist boundary", "disorientation_deg": 36.9, "guest": "Cl", "series": ["The resistance that guests add to the Σ5 (001) twist boundary of Cu (fcc)", "The resistance that Cl adds to conductors' grain boundaries"], "method": "Landauer transmission at zero bias between two semi-infinite perfect crystals, from plane-wave PAW DFT in our DFT code, in r²SCAN, PBEsol and LAK (the meta-GGA of Lebeda, Aschebrock and Kümmel), all on one structure. The junction's potential comes from a slab of 140 atoms, with about 15 Å or more of each crystal, k-points that span 38 Å or more, a Gaussian smearing of 0.1 eV and no search for lower electronic states. Each crystal's potential comes from a bulk run of its own. The plane waves fade out smoothly around 450 eV in r²SCAN, 390 eV in PBEsol and 570 eV in LAK. The conductance per area, G, is averaged over the electrons' energies at 300 K, with the atoms at rest, and is summed over 430 inequivalent k-points in r²SCAN, which the program refined. With G₁ and G₂ the perfect crystals' ballistic conductances, the specific resistance is 1/G − (1/G₁ + 1/G₂)/2, a formula that takes the arriving electrons' directions to be randomised. 1 fΩ m² is 10⁻¹⁵ Ω m². Those sizes and methods are of the cell with 3.13 guests per nm². The clean boundary has the same cutoffs, in its own repeat.", "structure_found_by": "The clean boundary is flat, ordered and at 0 K. 11,328 trials on interatomic potentials, ranked by the learned potential PET-MAD, proposed its forms. r²SCAN relaxed the best in a periodic bicrystal, whose boundaries are about 14 Å apart, and this is the lowest that ended soundly, or the simplest that ties with it. It was then set between two perfect crystals at r²SCAN's lattice, which were held at the offset of that bicrystal's grains, and r²SCAN relaxed the 22 Å between them again, in a slab with about 7 Å or more of each. At 1.56 guests per nm², a learned potential proposed the guest's sites, r²SCAN relaxed 11 of them, and the lowest sound one was taken. Each denser cell starts from that site in a smaller repeat, with no new search, so it needn't be the lowest form at its coverage, and whether it would form wasn't calculated. Every cell was relaxed as a bicrystal with guests at one of its two boundaries, whose grains could part and slide, and then between perfect crystals as the clean one was. The guests are an ordered array, and not a random one. The dilute guest had no moment over 0.1 μB, so no cell has spin.", "tests": "On 15 ordered grain boundaries in 11 conductors, 25 Å of each crystal in the slab changed the resistance by at most 0.5%. Relaxing a region about 10 Å thicker around each of those boundaries changed its resistance by at most 2%. As a second code, SIESTA with TBtrans repeated 200 of our smaller ordered boundaries in PBEsol, on the same structures and by the same formula. Of those, 95 had a guest, and 183 were drawn at random. It gave no result on 2 more. Our DFT code's whole resistance differed from SIESTA's by a median 1.3%, and by at most 20%. In seven null tests, in which the guest was the host's own atom in a shaken supercell, the resistance came within 1.5% of the clean boundary's, and our margin for a real change is twice that. Without the refined run, what the guests add in the main method moved by a median 0.2% of the clean boundary's resistance, and by at most 3%, in 51 cells of 19 cases. A null test at copper's coherent twin was then 3.6% off, so without that run the margin is 7% at a boundary that reflects under a tenth.", "lab_check": "We found no usable measurement of what a known amount of an impurity adds to a boundary's resistance. On elemental metals' clean boundaries this method missed its lab check, as in earlier studies, since real polycrystals resisted up to several times as much.", "the_dilute_site": {"about": "In r²SCAN, PBEsol and RPBE, on r²SCAN's structures, scaled to each method's lattice, at a fixed length and at 0 K. A negative energy favours the boundary over the guest's lowest site in the bulk. In 20 tests, twice the area moved such an energy by about 0.04 eV on average (3 to 6% of the mean size), and by 0.2 eV at most. The lab check above isn't of these energies.", "sort": "in place of Cu", "distance_from_the_boundary's_plane_A": 0.81, "segregation_energy_eV": {"r²SCAN": -0.9, "PBEsol": -0.8, "RPBE": -0.76}}, "by_coverage": [{"guests_per_nm2": 1.56, "guests'_spacing_along_their_rows_and_between_those_A": [8.0, 8.0], "doubts": ["Some of these results are doubtful; see the notes after them."], "results": {"r²SCAN": {"specific_resistance_fOhm_m2": 0.325, "conductance_per_fOhm_m2": 0.814, "perfect_crystal's_ballistic_conductance_per_fOhm_m2": 1.11, "percent_of_channels_reflected": 26.5, "percent_that_must_reflect_for_want_of_a_channel_at_the_same_wavevector_of_this_cell": 2.0, "program's_estimate_of_the_k_sum's_error_in_the_conductance_percent": 0.3}, "PBEsol": {"specific_resistance_fOhm_m2": 0.322, "conductance_per_fOhm_m2": 0.818, "perfect_crystal's_ballistic_conductance_per_fOhm_m2": 1.11, "percent_of_channels_reflected": 26.3, "percent_that_must_reflect_for_want_of_a_channel_at_the_same_wavevector_of_this_cell": 2.0, "program's_estimate_of_the_k_sum's_error_in_the_conductance_percent": 0.4}, "LAK": {"specific_resistance_fOhm_m2": 0.329, "conductance_per_fOhm_m2": 0.8096, "perfect_crystal's_ballistic_conductance_per_fOhm_m2": 1.1, "percent_of_channels_reflected": 26.7, "percent_that_must_reflect_for_want_of_a_channel_at_the_same_wavevector_of_this_cell": 2.0, "program's_estimate_of_the_k_sum's_error_in_the_conductance_percent": 0.3}}, "clean_boundary's_specific_resistance_fOhm_m2": {"r²SCAN": 0.158, "PBEsol": 0.16, "LAK": 0.156}, "added_resistance_fOhm_m2": {"r²SCAN": 0.167, "PBEsol": 0.162, "LAK": 0.173}, "added_as_percent_of_the_clean": {"r²SCAN": 106, "PBEsol": 101, "LAK": 111}, "agreement": "All 3 methods with a value have it raise the resistance, by 101% to 111%.", "in_r²SCAN": {"guest's_neighbours_within_1.25_times_its_shortest_bonds_A": {"Cu": [2.32, 2.37, 2.53, 2.56, 2.66, 2.68, 2.71, 2.89, 2.9]}, "widening_over_the_clean_boundary_A": 0.09, "grains'_slide_from_the_start_A": 0.23, "largest_change_in_a_distance_under_3.5_A_from_the_start_A": 0.21, "guest's_Bader_charge_e": -0.6}, "notes_on_the_results": {"doubts": ["In r²SCAN and PBEsol and LAK this cell or the clean one lacks the second, refined self-consistent run, so their difference is less sure."]}}, {"guests_per_nm2": 3.13, "guests'_spacing_along_their_rows_and_between_those_A": [5.7, 5.7], "doubts": ["Some of these results are doubtful; see the notes after them."], "results": {"r²SCAN": {"specific_resistance_fOhm_m2": 0.578, "conductance_per_fOhm_m2": 0.6745, "perfect_crystal's_ballistic_conductance_per_fOhm_m2": 1.11, "percent_of_channels_reflected": 39.0, "percent_that_must_reflect_for_want_of_a_channel_at_the_same_wavevector_of_this_cell": 5.0, "program's_estimate_of_the_k_sum's_error_in_the_conductance_percent": 0.5}, "PBEsol": {"specific_resistance_fOhm_m2": 0.564, "conductance_per_fOhm_m2": 0.6824, "perfect_crystal's_ballistic_conductance_per_fOhm_m2": 1.11, "percent_of_channels_reflected": 38.5, "percent_that_must_reflect_for_want_of_a_channel_at_the_same_wavevector_of_this_cell": 5.0, "program's_estimate_of_the_k_sum's_error_in_the_conductance_percent": 0.5}, "LAK": {"specific_resistance_fOhm_m2": 0.59, "conductance_per_fOhm_m2": 0.6679, "perfect_crystal's_ballistic_conductance_per_fOhm_m2": 1.1, "percent_of_channels_reflected": 39.4, "percent_that_must_reflect_for_want_of_a_channel_at_the_same_wavevector_of_this_cell": 5.0, "program's_estimate_of_the_k_sum's_error_in_the_conductance_percent": 0.4}}, "clean_boundary's_specific_resistance_fOhm_m2": {"r²SCAN": 0.158, "PBEsol": 0.16, "LAK": 0.156}, "added_resistance_fOhm_m2": {"r²SCAN": 0.42, "PBEsol": 0.403, "LAK": 0.434}, "added_as_percent_of_the_clean": {"r²SCAN": 265, "PBEsol": 252, "LAK": 278}, "agreement": "All 3 methods with a value have it raise the resistance, by 252% to 278%.", "in_r²SCAN": {"guest's_neighbours_within_1.25_times_its_shortest_bonds_A": {"Cu": [2.31, 2.38, 2.52, 2.61, 2.68, 2.7, 2.78, 2.81, 2.83, 2.85]}, "widening_over_the_clean_boundary_A": 0.15, "grains'_slide_from_the_start_A": 0.41, "largest_change_in_a_distance_under_3.5_A_from_the_start_A": 0.41, "guest's_Bader_charge_e": -0.61}, "notes_on_the_results": {"doubts": ["From its start at the searched site the grains slid by 0.4 Å, and neighbours' distances changed by up to 0.4 Å. So the boundary has changed its form, and the added resistance includes that.", "In r²SCAN and PBEsol and LAK this cell or the clean one lacks the second, refined self-consistent run, so their difference is less sure."]}}], "the_boundary": {"about": "In r²SCAN, for the clean boundary in the periodic bicrystal. A bond joins atoms within 3.05 Å. An atom is disturbed if its neighbours lie, as a root mean square, over a tenth of the shortest bond from their places in either grain.", "lattice_constants_A": [3.576, 3.576, 3.576], "energy_J_m2": 0.824, "excess_volume_A3_per_A2": 0.3, "repeat's_area_A2": 32.0, "the_boundary's_plane_is": "no mirror or glide plane", "disturbed_atoms_per_nm2": 31.3, "net_bonds_missing_per_nm2": 25.0, "shortest_distances_A": {"bicrystal": {"Cu–Cu": 2.35}, "bulk": {"Cu–Cu": 2.53}}}, "structure_at_3.13_guests_per_nm2": {"guest's_place_among_the_atoms_between_counted_from_0": 29, "repeat_in_the_plane_A": [[5.6536, 0.0, 0.0], [0.0, 5.6536, 0.0]], "lower_crystal": {"fills_the_heights_below_A": 2.832, "vectors_A": [[-1.1307, 2.2614, 0.0], [-2.2614, -1.1307, 0.0], [1.6961, -0.5654, 1.7878]], "atoms_A": [["Cu", 1.388, 4.234, 5.513]]}, "atoms_between_A": [["Cu", 5.346, 4.798, 3.73], ["Cu", 3.082, 3.669, 3.729], ["Cu", 0.823, 2.538, 3.729], ["Cu", 4.214, 1.407, 3.728], ["Cu", 1.952, 0.276, 3.729], ["Cu", 1.387, 4.234, 5.528], ["Cu", 4.78, 3.104, 5.519], ["Cu", 2.52, 1.973, 5.519], ["Cu", 0.254, 0.84, 5.519], ["Cu", 3.648, 5.364, 5.519], ["Cu", 1.948, 0.276, 7.303], ["Cu", 0.825, 2.537, 7.303], ["Cu", 4.214, 1.406, 7.311], ["Cu", 3.087, 3.67, 7.312], ["Cu", 5.34, 4.797, 7.314], ["Cu", 2.518, 1.977, 9.09], ["Cu", 0.257, 0.836, 9.093], ["Cu", 3.623, 5.378, 9.095], ["Cu", 4.799, 3.087, 9.096], ["Cu", 1.388, 4.234, 9.113], ["Cu", 5.321, 4.826, 10.827], ["Cu", 3.103, 3.643, 10.841], ["Cu", 0.834, 2.487, 10.897], ["Cu", 1.951, 0.322, 10.919], ["Cu", 4.202, 1.405, 10.927], ["Cu", 4.759, 3.146, 12.621], ["Cu", 3.697, 5.296, 12.654], ["Cu", 0.146, 0.931, 12.818], ["Cu", 2.657, 1.838, 12.928], ["Cl", 1.358, 4.207, 13.017], ["Cu", 5.568, 4.783, 14.813], ["Cu", 4.661, 2.379, 14.884], ["Cu", 2.532, 3.584, 14.907], ["Cu", 3.446, 0.309, 14.943], ["Cu", 1.248, 1.367, 14.958], ["Cu", 0.666, 3.08, 16.664], ["Cu", 1.785, 5.289, 16.678], ["Cu", 4.075, 4.185, 16.687], ["Cu", 5.209, 0.782, 16.711], ["Cu", 2.925, 1.933, 16.731], ["Cu", 3.493, 0.223, 18.481], ["Cu", 4.636, 2.491, 18.484], ["Cu", 2.364, 3.622, 18.487], ["Cu", 1.233, 1.358, 18.491], ["Cu", 0.106, 4.747, 18.492], ["Cu", 2.934, 1.92, 20.271], ["Cu", 4.061, 4.184, 20.27], ["Cu", 5.19, 0.794, 20.274], ["Cu", 1.799, 5.314, 20.276], ["Cu", 0.674, 3.054, 20.277], ["Cu", 4.628, 2.489, 22.061], ["Cu", 3.495, 0.225, 22.061], ["Cu", 2.369, 3.617, 22.063], ["Cu", 1.236, 1.357, 22.062], ["Cu", 0.102, 4.75, 22.062], ["Cu", 0.67, 3.054, 23.853], ["Cu", 5.192, 0.793, 23.853], ["Cu", 4.062, 4.184, 23.856], ["Cu", 2.931, 1.921, 23.854], ["Cu", 1.799, 5.314, 23.853]], "upper_crystal": {"fills_the_heights_above_A": 24.75, "vectors_A": [[-2.2614, 1.1307, 0.0], [-1.1307, -2.2614, 0.0], [1.6961, 0.5654, 1.7878]], "atoms_A": [["Cu", 2.93, 1.922, 20.28]]}}, "run_times": ["r²SCAN relaxation between two leads, in our DFT code (100 atoms): 19 s on one H200.", "r²SCAN relaxation of a bicrystal and its third vector, in our DFT code (150 atoms): 18 s on one H100.", "r²SCAN relaxation of a bicrystal and its third vector, in our DFT code (150 atoms): 115 s on 32 vCPUs (AMD EPYC).", "r²SCAN relaxation between two leads, in our DFT code, 2 runs (100 to 190 atoms): 18 s each on one H100.", "r²SCAN transmission in our DFT code, 2 runs (140 to 270 atoms): 85 to 238 s each on one H100.", "PBEsol transmission in our DFT code, 2 runs (140 to 270 atoms): 66 to 227 s each on one H100.", "LAK transmission in our DFT code, 2 runs (140 to 270 atoms): 94 to 355 s each on one H100.", "r²SCAN transmission in our DFT code (140 atoms): 1,951 s on 32 vCPUs (Intel Xeon).", "PBEsol transmission in our DFT code (140 atoms): 4,224 s on 32 vCPUs (Intel Xeon).", "LAK transmission in our DFT code (140 atoms): 1,761 s on 32 vCPUs (AMD EPYC).", "r²SCAN relaxation of a bicrystal and its third vector, in our DFT code, 2 runs (75 atoms): 81 to 393 s each on 16 vCPUs (AMD EPYC)."]}